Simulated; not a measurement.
{"film": "amorphous GeSe", "guest": "Sr", "charge": "0", "method": "Plane-wave PAW DFT in our DFT code, at Γ, in fixed periodic cells with one added atom of the guest. Many starts were proposed by a learned potential, and r²SCAN found every structure here, with a cutoff of 330 eV, coarse grids and a held total spin. Energies are single points at those structures, with a free spin and the program's search for lower electronic states, in r²SCAN, r²SCAN+rVV10 and PBEsol at 570 eV, and in HSE06 and DD-PBE0 at 510 eV. (The cutoffs are smooth, and the program's warnings quote their upper ends, 10% higher.) Another method may prefer another site, spin or path than r²SCAN's. DD-PBE0 is PBE0 with 1/ε∞ of exact exchange, here 0.11. A full shell with a wide gap was tested for a magnetic state only in r²SCAN. There is no spin–orbit coupling, and no thermal or zero-point term. A cell's highest filled and lowest empty Kohn–Sham levels are given where they lie at the guest, shifted for its images, which can put them outside the gap.", "cells": "The film is modelled by 6 periodic cells, with no surface, which were chosen from 10 for a low energy and a wide gap. First a learned NEP potential quenched them from the melt at a median rate of about 0.5 K/ps under 0.3 GPa, and the learned PET-MAD-S 1.6 annealed those. r²SCAN, in an earlier build of our DFT code, then aged each by keeping whichever of over 100 local disturbances lowered it, and r²SCAN+rVV10 relaxed it to zero stress. This record uses 2 of them.", "check_against_measurements": "This film and charge haven't been checked. In the method's main check, which it missed, singly charged ions' barriers in SiO₂ and As₂Se₃ were about a quarter too low. Six looser comparisons were from 56% too low to 31% too high, and four disputed or doubtful measurements were missed by factors of 2 to 9.", "known_errors": "Cells' barriers scatter by a median 21% of their mean. A missed chain leaves a barrier too high, and a missed site too low. Searched twice as hard from another seed, 11 barriers under 2.8 eV moved by a mean of 7% (37% at worst). Higher ones are usually too high: 11 moved by a mean of 12% (39% at worst), mostly downwards. The RPA, at r²SCAN's structures, differed from 113 full shells' barriers by a mean of 4%, and VASP's r²SCAN from 14 barriers by 1%. In cells four times as large, 9 barriers at charge +1 moved by a mean of 1.4%, and 3 other saddles weren't found again. Real films have rarer and deeper traps, and other defects, than a few small cells do.", "film_alone": {"atoms_in_a_cell": {"Ge": 52, "Se": 52}, "density_g_per_cm3": 4.72, "r²SCAN_permittivity_at_Γ_as_a_median_of_three_cells": {"static": 15.19, "optical": 8.98}, "gap_at_Γ_eV": {"r²SCAN": 0.98, "r²SCAN+rVV10": 0.97, "PBEsol": 0.78, "HSE06": 1.33, "DD-PBE0": 1.3}}, "definitions": "A cell's barrier is the highest top on the lowest chain of hops found that takes the guest from its lowest site to a site at least 10 Å away, and counts from the lowest site. The search, in r²SCAN, pulled the guest from the low sites in many directions, ran elastic bands between some of them, converged the saddles that mattered, and relaxed to both sides of each. The other methods were run only at the first site and r²SCAN's one or two highest tops, so they can miss their own highest. It's that atom's own barrier, with no field and no other defect. The charge is the whole cell's, and the barrier has no correction for its images. The film's strain energy is that of its atoms as they stand, with the guest taken away, over the untouched film. Its lasting change compares the last site with the first, each emptied and relaxed. Two of the film's atoms count as bonded up to 0.33 Å over their covalent radii's sum, unless both are Si, Ge, B or P and they share two or more N, O or C neighbours. A bond is listed as broken or made only if their distance also changes by over 0.5 Å, and a metal's contacts with metals, Si or Ge aren't listed.", "this_charge's_mean_energy_over_the_stablest_at_mid-gap_eV": {"r²SCAN": 0.0, "HSE06": 0.0}, "mean_barrier_eV": {"r²SCAN": 1.22, "r²SCAN+rVV10": 1.23, "PBEsol": 1.12, "HSE06": 1.19, "DD-PBE0": 1.23}, "methods_spread_percent_of_r²SCAN's": 9, "methods_agree_on_the_cells'_order": true, "rates": {"about": "log₁₀ of the rate a second of such a move, from each method's mean barrier, with an assumed prefactor of 10¹³ a second, no field, and the film and the charge unchanged. An error of 0.2 eV is 1.5 powers of ten at 400 °C.", "100 °C": {"r²SCAN": -3.5, "r²SCAN+rVV10": -3.6, "PBEsol": -2.1, "HSE06": -3.1, "DD-PBE0": -3.6, "r²SCAN's_slowest_and_fastest_cells": [-7.6, 0.6]}, "400 °C": {"r²SCAN": 3.9, "r²SCAN+rVV10": 3.8, "PBEsol": 4.6, "HSE06": 4.1, "DD-PBE0": 3.8, "r²SCAN's_slowest_and_fastest_cells": [1.6, 6.1]}}, "by_cell": {"cell 1": {"search": "153 pulls and 8 bands met 51 sites and 13 converged saddles, in 6,859 force calls, of which the last 3,847 gained little or nothing.", "barrier_eV": {"r²SCAN": 0.92, "r²SCAN+rVV10": 0.91, "PBEsol": 0.86, "HSE06": 0.89, "DD-PBE0": 0.92}, "r²SCAN": {"lowest_site": {"film's_bonds_changed": {"broken": {"Ge–Se": 3}, "made": {"Ge–Se": 2}}, "neighbours_Å": "Se 3.03, Se 3.06, Se 3.08, Se 3.10, Se 3.14, Se 3.23", "guest's_Bader_charge_e": 1.52, "cell's_moment_μB": 0, "film's_strain_energy_eV": 1.46, "atoms_within_3.6_Å_of_the_guest_xyz": "Se -1.17 0.92 2.63; Se 1.22 -0.43 -2.78; Se -2.47 -1.40 -1.19; Se 1.50 -2.24 1.53; Se -0.93 2.32 -1.90; Se 2.37 2.20 0.02"}, "highest_top": {"distance_from_the_lowest_site_Å": 5.2, "film's_bonds_changed_since_then": {"made": {"Ge–Se": 1}}, "neighbours_Å": "Se 2.90, Se 2.99, Se 3.01, Ge 3.01, Ge 3.13, Se 3.57", "guest's_Bader_charge_e": 1.49, "cell's_moment_μB": 0, "film's_strain_energy_eV": 1.71, "atoms_within_3.6_Å_of_the_guest_xyz": "Se -2.29 1.23 1.28; Se -0.04 -2.94 -0.51; Se 2.40 1.43 -1.13; Ge 1.92 -2.04 1.09; Ge -1.66 2.55 -0.72; Se 1.61 0.34 3.17"}, "hops": [{"top_eV": 0.92, "neighbours_at_the_top_Å": "Se 2.90, Se 2.99, Se 3.01, Ge 3.01, Ge 3.13, Se 3.57", "next_site_eV": 0.07, "neighbours_there_Å": "Se 3.02, Se 3.06, Se 3.12, Se 3.15, Se 3.19, Se 3.19, Ge 3.22, Ge 3.44", "guest_moves_Å": 6.3, "film's_largest_move_Å": 0.6, "lesser_sites_passed": 4}, {"top_eV": 0.38, "neighbours_at_the_top_Å": "Se 2.99, Se 3.05, Se 3.06, Se 3.07, Se 3.51, Ge 3.52", "next_site_eV": 0.22, "neighbours_there_Å": "Se 3.04, Se 3.07, Se 3.13, Se 3.19, Se 3.25", "guest_moves_Å": 2.3, "film's_largest_move_Å": 0.9}, {"top_eV": 0.42, "neighbours_at_the_top_Å": "Se 2.99, Se 2.99, Se 3.02, Se 3.05", "next_site_eV": 0.04, "neighbours_there_Å": "Se 3.04, Se 3.11, Se 3.12, Se 3.18, Se 3.25, Se 3.28, Ge 3.63", "guest_moves_Å": 2.9, "film's_largest_move_Å": 1.8}, {"top_eV": 0.58, "neighbours_at_the_top_Å": "Se 3.03, Se 3.05, Se 3.14, Se 3.21, Ge 3.23, Se 3.38", "next_site_eV": 0.29, "neighbours_there_Å": "Se 3.06, Se 3.18, Se 3.18, Se 3.26, Se 3.34, Ge 3.34, Se 3.42", "guest_moves_Å": 3.6, "film's_largest_move_Å": 0.8}], "film's_bonds_changed_at_the_end": {"broken": {"Ge–Se": 2}, "made": {"Ge–Se": 1}}, "lasting_change_in_the_film_eV": 0.0}}, "cell 2": {"search": "148 pulls and 8 bands met 94 sites and 17 converged saddles, in 9,046 force calls, of which the last 4,046 gained little or nothing.", "barrier_eV": {"r²SCAN": 1.52, "r²SCAN+rVV10": 1.54, "PBEsol": 1.38, "HSE06": 1.49, "DD-PBE0": 1.55}, "r²SCAN": {"lowest_site": {"film's_bonds_changed": {"broken": {"Ge–Se": 2}, "made": {"Ge–Ge": 2, "Ge–Se": 1}}, "neighbours_Å": "Se 3.10, Se 3.15, Se 3.23, Se 3.32, Ge 3.32, Se 3.36, Se 3.66", "guest's_Bader_charge_e": 1.55, "cell's_moment_μB": 0, "film's_strain_energy_eV": 1.59, "atoms_within_3.6_Å_of_the_guest_xyz": "Se -0.27 -1.51 -2.69; Se 1.40 2.34 1.57; Se 0.41 1.86 -2.60; Se 3.07 -1.19 0.39; Ge -0.09 -3.24 0.73; Se -2.08 2.63 0.14"}, "highest_top": {"distance_from_the_lowest_site_Å": 10.3, "film's_bonds_changed_since_then": {"broken": {"Ge–Se": 1}}, "neighbours_Å": "Se 2.85, Se 2.96, Se 3.00, Se 3.05, Se 3.19, Ge 3.29, Se 3.30", "guest's_Bader_charge_e": 1.5, "cell's_moment_μB": 0, "film's_strain_energy_eV": 2.49, "atoms_within_3.6_Å_of_the_guest_xyz": "Se -0.80 -2.63 0.75; Se 2.00 1.98 0.90; Se 1.06 -0.17 -2.81; Se -1.59 0.96 2.42; Se -1.09 2.65 -1.40; Ge -1.10 0.83 -2.98; Se -2.75 -0.39 -1.79; Ge 1.22 3.15 -1.24"}, "hops": [{"top_eV": 1.29, "neighbours_at_the_top_Å": "Se 2.93, Se 2.99, Se 2.99, Se 3.15, Se 3.22, Ge 3.31, Ge 3.32, Ge 3.67", "next_site_eV": 0.78, "neighbours_there_Å": "Se 3.00, Se 3.02, Se 3.05, Se 3.07, Se 3.14, Ge 3.21, Se 3.30", "guest_moves_Å": 8.8, "film's_largest_move_Å": 1.2, "lesser_sites_passed": 3}, {"top_eV": 1.52, "neighbours_at_the_top_Å": "Se 2.85, Se 2.96, Se 3.00, Se 3.05, Se 3.19, Ge 3.29, Se 3.30", "next_site_eV": 0.0, "neighbours_there_Å": "Se 3.10, Se 3.15, Se 3.23, Se 3.32, Ge 3.32, Se 3.36, Se 3.66", "guest_moves_Å": 5.6, "film's_largest_move_Å": 1.2, "lesser_sites_passed": 1}], "film's_bonds_changed_at_the_end": "none", "lasting_change_in_the_film_eV": 0.0}}}, "run_times": ["further relaxations at one charge, in r²SCAN at the searches' cutoff, in our DFT code, 2 runs (105 atoms): 106 to 107 s each on one H100.", "a stretch of the search for hops, in r²SCAN at the searches' cutoff, in our DFT code, 2 runs (105 atoms): 880 to 1,150 s each on one H100.", "bands that could complete a lower chain, in r²SCAN at the searches' cutoff, in our DFT code (105 atoms): 18 s on one H100.", "single points in r²SCAN, with the search for lower states, in our DFT code, 7 runs (104 to 105 atoms): 378 to 2,218 s each on 8 vCPUs (AMD EPYC 9755).", "single points in r²SCAN, then r²SCAN+rVV10, then PBEsol, with the search for lower states, in our DFT code, 4 runs (105 atoms): 392 to 540 s each on 8 vCPUs (AMD EPYC 9755).", "single points in HSE06, then DD-PBE0, with the search for lower states, in our DFT code, 4 runs (105 atoms): 45 to 47 s each on one H100.", "relaxations of the film with the guest taken out, in r²SCAN at the searches' cutoff, in our DFT code, 2 runs (104 atoms): 814 to 894 s each on 4 vCPUs (AMD EPYC 9755)."]}